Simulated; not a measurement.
{"formula": "Pd2InSb", "space_group": "P-6m2", "property": "orbital make-up of the electronic states", "method": {"name": "r²SCAN, with Löwdin's projections of the states", "program": "our DFT code", "known_error": "In our tests on 61 crystals, our DFT code and VASP agreed within 0.05 eV on a centre and 1 point on a share nine times in ten, but another choice of orbitals often changes a share by 10 to 60% of itself, and typically moves a centre by 0.1 eV, or by 0.3 for an early metal's d and 0.7 for a metal's p."}, "notes": ["Our DFT code projects the states on free atoms' orbitals, made orthogonal by Löwdin's method, and our own script averages over energy, so counts and shares are approximate.", "A shell's centre is the mean energy of the middle 80% of its filled states, over all its element's atoms, and its marks are the means around their 10% and 90% points. Its count includes its share of the bonds, so a formally empty shell has one too.", "Energies are from the Fermi level, and states are counted down to −12 eV, or −17 for In 5s, In 5p, Sb 5s and Sb 5p. A shell may have gaps between its marks, so its centre is a mean and needn't be a level. Weight in a distant band can pull a mark far out, and the centre too.", "Densities of states are of both spins, and are converged to about 5%, except beside narrow peaks and in dips. Those at the Fermi level are averaged over about 0.1 eV, so beside a steep edge they take in its tail.", "The rest of the states lies in shells that aren't named, such as most elements' outer s, or in no orbital, as between the atoms. Most metals' empty p shells aren't projected on, so their neighbours' counts and shares take in part of that weight.", "These states are calculated without spin–orbit coupling, which would split In 5p and Sb 5p."], "values": {"filled_shells": {"Pd 4d": {"electrons_per_atom": 9.3, "centre_eV": -3.38, "lower_mark_eV": -5.0, "upper_mark_eV": -2.0}, "In 5s": {"electrons_per_atom": 1.2, "centre_eV": -5.53, "lower_mark_eV": -7.1, "upper_mark_eV": -1.7}, "In 5p": {"electrons_per_atom": 1.9, "centre_eV": -2.93, "lower_mark_eV": null, "upper_mark_eV": -0.5}, "Sb 5s": {"electrons_per_atom": 1.6, "centre_eV": -9.51, "lower_mark_eV": -10.9, "upper_mark_eV": -2.7}, "Sb 5p": {"electrons_per_atom": 3.2, "centre_eV": -3.47, "lower_mark_eV": -5.9, "upper_mark_eV": -0.5}}, "states_at_the_fermi_level_per_eV_per_atom": 0.47, "mean_states_per_eV_per_atom_in_ranges_from_the_fermi_level": {"−1.5 to 0 eV": 0.45, "−0.3 to 0 eV": 0.49, "0 to 0.3 eV": 0.49, "0 to 1.5 eV": 0.34}, "shares_at_the_fermi_level_percent": {"Sb 5p": 36, "Pd 4d": 34, "In 5p": 18, "In 5s": 4, "Sb 5s": 3, "the rest": 6}, "states_at_the_fermi_level_per_eV_per_atom_of_its_element": {"Pd 4d": 0.31, "In 5s": 0.073, "In 5p": 0.33, "Sb 5s": 0.056, "Sb 5p": 0.67}}, "structure": {"cell": {"a": 4.095, "c": 5.567}, "sites": [["Pd", "2g", 0, 0, 0.2537], ["In", "1c", "1/3", "2/3", 0], ["Sb", "1f", "2/3", "1/3", 0.5]], "relaxed_in": "r²SCAN", "starting_structure": "a calculated one, made by putting other elements into a structure from the Materials Project or the Crystallography Open Database and relaxing it with the learned potential PET-OMat"}, "ground_state": {"method": "r²SCAN", "program": "our DFT code", "energy_above_hull_meV_per_atom": 32, "magnetic_order": "none"}, "notes_on_the_results": {"notes": ["Part of In 5p lies far down, among the s bands, which pull its lower mark down to −7.5 eV, so that isn't given as a value.", "Within 1.5 eV of the Fermi level the density of states, per eV and atom and averaged over about 0.1 eV, is highest (0.50) at −0.95 eV. Within 1.5 eV of the Fermi level it is lowest (0.27) at +1.15 eV.", "The remaining notes are on the crystal's structure and ground state.", "Another structure of this formula, one from Alexandria in space group P2_1/c, lies 26 meV per atom below the crystal."]}, "run_times": {"this_property": ["Our DFT code, r²SCAN single point with density of states (4 atoms, 700 k-points, 4,332-point k-mesh for the density of states): 34 s on 4 vCPUs (AMD EPYC)."]}}